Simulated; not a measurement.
{"formula": "Eu2PdH4", "space_group": "Pnma", "property": "magnetic ground state among collinear orders", "method": {"name": "r²SCAN", "program": "dft", "known_error": "On compounds whose moments are Eu's in our tests, it told rightly whether a magnet has a net moment or is an antiferromagnet in 40 of 65, gave a net moment to 25 of the 51 antiferromagnets, and gave moments to all 6 that have no magnetic order. Its competing phases and elements may have used one too. Put on one zero, their energies agreed within 0.13 meV per atom in nine of ten, but about one magnetic run in fifty ended in another state."}, "notes": ["The moments are spins alone, and a site's is that within a sphere whose radius is about 0.4 of its atom's shortest bond.", "A label such as Eu1 counts that element's sites, in the structure's order.", "r²SCAN can make the volume of a compound of divalent Eu 5% too small.", "r²SCAN puts europium's filled 4f states too high, so the real gap may be much wider than r²SCAN's."], "caution": "Some of these results are doubtful; see the notes after them.", "values": {"magnetic_order": "ferromagnetic", "kind_of_order_is_decided_in_this_method": true, "net_moment_μB_per_formula_unit": 14.0, "magnetisation_T": 1.72, "site_moments_μB": {"Eu1": 6.68, "Eu2": 6.77, "Pd": -0.06}, "list_of_orders": [{"order": "parallel spins", "energy_meV_per_magnetic_atom": 0}, {"order": "spins opposed in none of the Eu1–Eu2 pairs at 3.54 Å, half at 3.68 Å, half at 3.87 Å and none of the Eu2–Eu2 pairs at 4.79 Å", "energy_meV_per_magnetic_atom": 12.9}, {"order": "spins opposed in none of the Eu1–Eu2 pairs at 3.54 Å, half at 3.68 Å, half at 3.87 Å and all of the Eu2–Eu2 pairs at 4.79 Å", "energy_meV_per_magnetic_atom": 13.2}, {"order": "spins opposed in all of the Eu1–Eu2 pairs at 3.54 Å, none at 3.68 Å, none at 3.87 Å and none of the Eu2–Eu2 pairs at 4.79 Å", "energy_meV_per_magnetic_atom": 13.7}]}, "structure": {"cell": {"a": 7.444, "b": 5.382, "c": 9.489}, "sites": [["Eu", "4c", 0.0093, 0.25, 0.1692], ["Eu", "4c", 0.3505, 0.25, 0.9092], ["Pd", "4c", 0.2612, 0.25, 0.5853], ["H", "4c", 0.173, 0.25, 0.4071], ["H", "4c", 0.4989, 0.25, 0.6024], ["H", "8d", 0.1758, 0.5257, 0.6571]], "relaxed_in": "r²SCAN", "starting_structure": "a measured one, of the deuterated compound, from the Crystallography Open Database"}, "ground_state": {"method": "r²SCAN", "program": "dft", "energy_above_hull_meV_per_atom": 26}, "notes_on_the_results": {"notes": ["By their coarse meshes of k-points, the list's energies can be several meV off.", "This is the lowest state found from 17 collinear starts. The list's distances and energies, per Eu, are from rougher runs with fewer k-points, on the structure relaxed from parallel spins. With the full k-points, and relaxed only where that promised a gain, the best other state lies 12.9 meV per Eu higher. The list leaves out further states, from +13.6 up."]}}